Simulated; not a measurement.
{"formula": "Pt0.952Hf0.048Se2", "space_group": "P-3m1", "property": "random alloy", "of": {"alloy": "Pt1-xHfxSe2", "x": 0.048}, "method": {"name": "r²SCAN+rVV10 on a special quasirandom cell of 63 atoms, at 0 K and without the entropy of mixing; the gap is HSE06's without spin–orbit coupling, from that cell's highest filled level to its lowest empty one", "program": "The DFT code, and icet 4.0 for the arrangement", "known_error": "In our tests on nine compounds of Pd, Pt or Ir without moments, none an oxide, fluoride or chloride, HSE06 missed the measured gap by 0.3 eV on average, either way."}, "notes": ["The gap is that of one small arrangement, whose outermost levels may lie on a few atoms, so it can differ in a larger cell.", "In our tests two codes' mixing energies differed by up to 1.3 meV per atom, which here would be 0.09 eV in the interaction parameter.", "Spin–orbit coupling is left out, which may narrow the gap.", "The cell holds a single Hf atom, so it shows an isolated impurity and no clusters.", "The distances are means over each shared site's 6 nearest atoms.", "The formation energy is relative to fcc Pt, hcp Hf and trigonal Se.", "Our list of phases has no other structure of this formula, so none was compared."], "structure": {"cell": {"a": 3.711, "c": 5.479}, "sites": [[{"Pt": 0.952, "Hf": 0.048}, "1a", 0, 0, 0], ["Se", "2d", "1/3", "2/3", 0.2424]], "relaxed_in": "r²SCAN+rVV10", "starting_structure": "one between the relaxed PtSe2 and HfSe2, both begun in the structure of PtSe2, which is a measured one from the Crystallography Open Database"}, "values": {"band_gap_eV": 0.31, "mixing_energy_meV_per_atom": 13.2, "interaction_parameter_eV_per_shared_site": 0.872, "formation_energy_eV_per_atom": -0.482, "density_g_per_cm3": 8.95, "volume_Å3_per_atom": 21.78, "volume_above_vegards_law_percent": 2.0, "mean_nearest_neighbour_distances_Å": {"Pt–Se": 2.51, "Hf–Se": 2.67}}, "ground_state": {"method": "r²SCAN+rVV10", "program": "dft", "energy_above_hull_meV_per_atom": 13}, "notes_on_the_results": {"notes": ["The mixing energy takes the end members on the cell's own k-points, and would be 13.2 meV per atom with them on their usual meshes. In our tests on small cells of metals, the k-points left errors of up to 4 meV per atom in the mixing energy.", "Neither end member was found to have moments, and the cell was calculated without spin. Another cell, which was started with parallel spins on Pt, gave a mixing energy of 13.2 meV per atom, at x = 0.0476.", "The structure is the supercell's average, in PtSe2's symmetry, and the atoms lie up to 0.26 Å from its sites. A learned potential took the relaxation's first steps, and DFT finished it."]}, "run_times": {"this_property": ["r²SCAN+rVV10 single point, 8 runs (3 atoms): from 4 s (700 k-points, light settings) to 9 s (144 k-points, spin-polarised) on 4 vCPUs, summing to 52 s.", "r²SCAN+rVV10 single point, 4 runs: from 15 s (3 atoms, 1,680 k-points) to 5.3 min (63 atoms, 80 k-points) on 16 vCPUs (AMD EPYC), summing to 11 min.", "r²SCAN+rVV10 relaxation, 7 runs (3 atoms): from 6 s (144 k-points, 5 steps) to 38 s (3,888 k-points, 6 steps) on 4 vCPUs, summing to 1.8 min.", "r²SCAN+rVV10 relaxation, 3 runs (63 atoms, 36 k-points, 7 steps): from 5.9 min to 13 min (spin-polarised) on 16 vCPUs (AMD EPYC), summing to 31 min.", "r²SCAN+rVV10 single point with band energies, 6 runs (3 atoms): from 6 s (864 k-points, bands at 14 k-points) to 18 s (864 k-points, bands at 1,251 k-points) on 4 vCPUs, summing to 62 s.", "r²SCAN+rVV10 single point with band energies, 4 runs (63 atoms, 48 k-points): from 5.8 min (bands at 52 k-points) to 11 min (bands at 125 k-points) on 16 vCPUs (AMD EPYC), summing to 30 min.", "r²SCAN+rVV10 single point with density of states (3 atoms, 2,673 k-points): 13 s on 4 vCPUs (Intel Xeon 6975P-C).", "r²SCAN+rVV10+SOC single point with density of states (3 atoms, 2,673 k-points): 25 s on 4 vCPUs (Intel Xeon 6975P-C).", "r²SCAN+rVV10+SOC single point with band energies (3 atoms, 2,673 k-points, bands at 11 k-points): 55 s on 4 vCPUs (Intel Xeon Platinum 8259CL).", "The learned potential PET-MAD, first guess at the structure, which DFT may not use (3 atoms): 10 s on 4 vCPUs (AMD EPYC).", "The learned potential PET-OMat, relaxations of the shaken end members, with the choice of their supercell (63 atoms): 27 s on 4 vCPUs (Intel Xeon).", "icet and the learned potential PET-OMat, search for a special quasirandom structure, and its relaxation to start DFT from (63 atoms): 42 s on 4 vCPUs (Intel Xeon).", "HSE06 single point with band energies (63 atoms, 4 k-points, bands at 3 k-points): 6.5 min on 32 vCPUs (AMD EPYC).", "HSE06 single point (63 atoms, 4 k-points): 34 min on 32 vCPUs (AMD EPYC).", "Together these used 41 vCPU-hours.", "Of these, the runs added for a random alloy's supercell (methods run: r²SCAN+rVV10, a learned potential, HSE06) used 41 vCPU-hours.", "A calculation may also rest on runs that weren't added for it.", "Its runs, timed or not, include those on its pure end members."]}}